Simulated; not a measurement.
{"formula": "Ti3SiC2", "space_group": "P6_3/mmc", "property": "pair of antisites", "of": {"defect": "Si and Ti on each other's sites", "charge": 0}, "method": {"name": "r²SCAN supercell, relaxed in a fixed cell", "program": "dft", "known_error": "It wasn't checked against measurement; in seven tests a larger cell changed it by up to 0.34 eV, and may change it by more where the two atoms aren't neighbours or leave their sites."}, "notes": ["Two nearby atoms of unlike elements, from among Si and Ti, were exchanged in a supercell of 108 atoms that repeats every 9.2 Å, and all atoms were relaxed in the fixed cell.", "An element's sites are numbered in the order in which the structure lists them."], "structure": {"cell": {"a": 3.067, "c": 17.68}, "sites": [["Ti", "2a", 0, 0, 0], ["Ti", "4f", "1/3", "2/3", 0.1349], ["Si", "2b", 0, 0, 0.25], ["C", "4f", "1/3", "2/3", 0.5725]], "relaxed_in": "r²SCAN", "starting_structure": "a measured one from the Crystallography Open Database"}, "values": {"energy_to_exchange_two_nearby_atoms_eV": 3.6}, "ground_state": {"method": "r²SCAN", "program": "dft", "energy_above_hull_meV_per_atom": 0, "magnetic_order": "none"}, "notes_on_the_results": {"notes": ["The cheapest pair is Si–Ti2 (2.70 Å), whose exchange takes 3.60 eV.", "The mean distance to the atoms that were nearest to each site goes from 2.70 to 2.79 Å with Ti on Si's site and from 2.09 to 1.94 Å with Si on Ti2's site.", "A learned potential (PET-OMat) gave DFT its first guess, and found no other low minimum by pushing the atoms around this pair, leaving aside any in which it goes back. A further pair was relaxed only with that potential, which puts Si–Ti1 (4.42 Å) higher, though it can misrank them."]}, "run_times": {"this_property": ["The learned potential PET-OMat, relaxations of a supercell with an antisite pair (108 atoms, 2 defect positions): 35 s on 16 vCPUs (AMD EPYC).", "r²SCAN relaxation in a fixed cell, 2 runs (108 atoms, 18 k-points): 13 min (4 steps) and 19 min (6 steps) on 16 vCPUs (Intel Xeon).", "r²SCAN single point, 3 runs: from 4 s (12 atoms, 1,764 k-points) to 13 min (108 atoms, 18 k-points, spin-polarised) on 16 vCPUs, summing to 26 min.", "r²SCAN single point (12 atoms, 162 k-points): 9 s on 4 vCPUs (Intel Xeon).", "r²SCAN single point (108 atoms, 196 k-points): 22 min on 32 vCPUs (AMD EPYC).", "Together these used 27 vCPU-hours.", "Its runs, timed or not, include those on the perfect crystal."]}}